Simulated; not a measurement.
{"formula": "Sc8MgNi2", "space_group": "C2/m", "property": "relaxed structure and formation energy", "method": {"name": "r²SCAN", "program": "dft", "known_error": "On alloys and other crystals with few anions or none in our tests, it missed measured formation enthalpies by 0.05 eV per atom and volumes by 1.5% on average. Its competing phases and elements may have used any of our builds. Put on one zero, their energies agreed within 0.13 meV per atom in nine of ten, but about one magnetic run in fifty ended in another state."}, "notes": ["A learned potential took the relaxation's first steps, and DFT finished it. No distortion of lower symmetry was looked for, except any that an order of spins or orbitals brings, so the crystal may be unstable against one.", "The hull is built from a list of measured and predicted phases of these elements, in the same method. Most of those were relaxed by a learned potential and then loosely by DFT, which in a few left the potential's cell as it was.", "In our tests the cohesive energies of 22 transition metals missed by 0.4 eV per atom on average, and a compound carries its elements' errors in proportion.", "The states at the Fermi level are averaged over about 0.1 eV.", "A label such as Sc1 counts that element's sites, in the structure's order.", "The formation energy is relative to hcp Sc (ferromagnetic in r²SCAN, unlike the real metal; the moments lower that metal by about 40 meV per Sc atom), hcp Mg and ferromagnetic fcc Ni.", "Our list of phases has no other structure of this formula, so none was compared.", "r²SCAN can give a metal moments that are too large, or that the real one lacks, and can choose the wrong order."], "structure": {"cell": {"a": 16.446, "b": 3.302, "c": 9.096, "beta": 102.35}, "sites": [["Sc", "4i", 0.1572, 0, 0.5162], ["Sc", "4i", 0.1728, 0, 0.8988], ["Sc", "4i", 0.3473, 0, 0.7946], ["Sc", "4i", 0.4776, 0, 0.3191], ["Mg", "2a", 0, 0, 0], ["Ni", "4i", 0.2736, 0, 0.2752]], "relaxed_in": "r²SCAN", "before_relaxation": {"source": "a calculated one from the Alexandria database", "space_group": "C2/m", "cell": {"a": 16.448, "b": 3.335, "c": 8.94, "beta": 101.28}, "sites": [["Sc", "4i", 0.1545, 0, 0.5089], ["Sc", "4i", 0.1736, 0, 0.8907], ["Sc", "4i", 0.3524, 0, 0.7997], ["Sc", "4i", 0.477, 0, 0.3209], ["Mg", "2a", 0, 0, 0], ["Ni", "4i", 0.2685, 0, 0.2824]]}}, "values": {"formation_energy_eV_per_atom": -0.158, "energy_above_hull_meV_per_atom": 38, "cohesive_energy_eV_per_atom": 4.09, "band_gap_eV": 0.0, "states_at_fermi_level_per_eV_per_atom": 0.73, "unenhanced_sommerfeld_coefficient_mJ_per_K2_per_mol_of_atoms": 1.73, "density_g_per_cm3": 3.45, "volume_Å3_per_atom": 21.93, "magnetic_order": "antiferromagnetic", "kind_of_order_is_decided_in_this_method": true, "net_moment_μB_per_formula_unit": 0.0, "dimensions_of_bonding": 3, "is_polar": false, "nearest_neighbours_Å": {"Sc–Ni": 2.56, "Sc–Mg": 3.17, "Sc–Sc": 3.21}, "neighbours": {"Sc1": "3 Ni (2 at 2.59 and 1 at 3.20 Å, the nearest two 79° apart) and 12 Sc at 3.26 to 3.58 Å", "Sc2": "2 Ni at 2.57 Å (80° apart), 1 Mg at 3.17 Å and 10 Sc at 3.21 to 3.43 Å", "Sc3": "2 Ni at 2.56 Å (80° apart), 8 Sc at 3.21 to 3.32 Å and 2 Mg at 3.24 Å", "Sc4": "10 Sc at 3.21 to 3.52 Å, 1 Ni at 3.29 Å and 2 Mg at 3.43 Å", "Mg": "10 Sc (2 at 3.17, 4 at 3.24 and 4 at 3.43 Å) and 2 Mg at 3.30 Å [cuboctahedron]", "Ni": "8 Sc (6 at 2.56 to 2.59 and 2 at 3.20 to 3.29 Å) and 2 Ni at 3.30 Å"}, "lowest_mixture_of_other_formulas": [{"formula": "Sc3Ni", "space_group": "Pnma", "share_of_atoms": 0.436, "formation_energy_eV_per_atom": -0.257, "structure_is_by_analogy": true}, {"formula": "Sc9Mg5Ni4", "space_group": "P4/mmm", "share_of_atoms": 0.327, "formation_energy_eV_per_atom": -0.255, "structure_is_by_analogy": true}, {"formula": "Sc", "share_of_atoms": 0.236}], "energy_above_that_mixture_meV_per_atom": 38}, "run_times": {"relaxation_and_ground_state": ["The learned potential PET-OMat, first guess at the structure, which DFT may not use (11 atoms): 11 s on 4 vCPUs (AMD EPYC).", "r²SCAN single point, 2 runs (11 atoms): 15 s (144 k-points, light settings) and 40 s (60 k-points, spin-polarised) on 4 vCPUs (AMD EPYC).", "r²SCAN single point, 32 runs (spin-polarised): from 16 s (11 atoms, 144 k-points, light settings) to 1.7 min (22 atoms, 72 k-points, light settings) on 16 vCPUs (AMD EPYC), summing to 26 min.", "r²SCAN relaxation, 2 runs (spin-polarised): 62 s (11 atoms, 192 k-points, 7 steps) and 77 s (22 atoms, 90 k-points, 6 steps) on 16 vCPUs (AMD EPYC).", "r²SCAN single point with band energies (22 atoms, 225 k-points, bands at 169 k-points, spin-polarised): 2.5 min on 16 vCPUs (AMD EPYC).", "Together these used 8.3 vCPU-hours."]}}